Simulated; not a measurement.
{"formula": "Nb5Ru6Sb", "space_group": "Immm", "property": "Mössbauer parameters", "of": {"nucleus": "121Sb"}, "method": {"name": "r²SCAN", "program": "dft", "known_error": "In our tests its isomer shifts missed 16 measured ones by 0.5 mm/s on average, and its quadrupole couplings missed 83 measured ones of various elements, three of them Sb's, by 10% in the median."}, "notes": ["The parameters are for atoms at rest. Velocities are for the γ ray of 37.13 keV. The coupling is eQVzz, for the ground level's tabulated quadrupole moment Q of −543 mb (Stone, IAEA, INDC(NDS)-0833, 2021).", "The isomer shift is against InSb, from the density at the nucleus by a straight line that is fitted to the measured shifts of 16 sites. In our tests that line put InSb itself at +0.47 mm/s, and not at zero. How well it ranks similar crystals hasn't been tested.", "Spin–orbit coupling is left out, which can move the gradients at and beside Sb. In our tests it moved some heavy elements' by next to nothing, and Bi's in Bi₂Se₃ by over half."], "structure": {"cell": {"a": 4.321, "b": 6.898, "c": 12.767}, "sites": [["Nb", "2a", 0, 0, 0], ["Nb", "4i", 0, 0, 0.3202], ["Nb", "4j", 0.5, 0, 0.1446], ["Ru", "4h", 0, 0.2232, 0.5], ["Ru", "8l", 0, 0.2662, 0.1698], ["Sb", "2d", 0.5, 0, 0.5]], "relaxed_in": "r²SCAN", "starting_structure": "a calculated one from the Alexandria database"}, "values": {"sites": {"Sb": {"isomer_shift_mm_per_s": 3.43, "quadrupole_coupling_mm_per_s": 2.08, "Vzz_1e21_V_per_m2": -4.75, "asymmetry": 0.04, "Vzz_axis": "along a"}}}, "ground_state": {"method": "r²SCAN", "program": "dft", "energy_above_hull_meV_per_atom": 75, "magnetic_order": "none"}, "notes_on_the_results": {"notes": ["By Löwdin's projections, Sb's valence shell holds 1.40 s and 3.34 p electrons, of which the p orbital along the axis of Vzz holds 1.13 electrons, and the two across it 1.10 each on average. These counts move charge from anions to cations, so they compare only between sites with like neighbours, and to about 0.03 electron. In our tests an imbalance of under 0.2 electron followed the gradient poorly. In a few test crystals an s electron was worth about −19 mm/s of shift, and a p electron +1."]}, "run_times": {"this_property": ["r²SCAN single point with electric field gradients, 2 runs (12 atoms): 7 s (480 k-points) and 10 s (1,080 k-points) on 16 vCPUs (AMD EPYC).", "r²SCAN single point (12 atoms, 480 k-points): 11 s on 16 vCPUs (AMD EPYC).", "Together these used 7.5 vCPU-minutes."]}}